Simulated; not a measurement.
{"formula": "KB3O5", "space_group": "C2/c", "property": "relaxed structure and formation energy", "method": {"name": "r²SCAN", "program": "dft", "known_error": "On oxides and halides in our tests, it missed measured formation enthalpies by 0.07 eV per atom and volumes by 1% on average. Its competing phases and elements may have used any of our builds. Put on one zero, their energies agreed within 0.13 meV per atom in nine of ten, but about one magnetic run in fifty ended in another state."}, "notes": ["A learned potential took the relaxation's first steps, and DFT finished it. No distortion of lower symmetry was looked for, except any that an order of spins or orbitals brings, so the crystal may be unstable against one.", "The hull is built from a list of measured and predicted phases of these elements, in the same method. Most of those were relaxed by a learned potential and then loosely by DFT, which in a few left the potential's cell as it was.", "A label such as B1 counts that element's sites, in the structure's order.", "The formation energy is relative to bcc K, α-rhombohedral B and O₂ molecules.", "The gap in r²SCAN is typically 20 to 30% too narrow, by our tests."], "values": {"formation_energy_eV_per_atom": -2.582, "energy_above_hull_meV_per_atom": 5, "cohesive_energy_eV_per_atom": 6.32, "band_gap_eV": 6.55, "gap_is_direct": true, "least_direct_gap_eV": 6.55, "density_g_per_cm3": 2.71, "volume_Å3_per_atom": 10.33, "magnetic_order": "none", "dimensions_of_bonding": 3, "is_polar": false, "nearest_neighbours_Å": {"B–O": 1.37, "K–O": 2.64}, "neighbours": {"K": "9 O at 2.64 to 3.29 Å [1 more O at 3.41 Å]", "B1 and B3": "4 O at 1.41 to 1.55 Å", "B2": "3 O (2 at 1.37 and 1 at 1.38 Å)", "O1": "3 B (1 at 1.51, 1 at 1.52 and 1 at 1.55 Å)", "O2": "2 B at 1.38 and 1.44 Å (123° apart) and 1 K at 2.64 Å", "O3": "2 B at 1.41 and 1.45 Å (119° apart) and 2 K at 2.76 and 2.77 Å", "O4": "2 B at 1.37 and 1.45 Å (126° apart) and 2 K at 2.85 and 3.17 Å", "O5": "2 B at 1.37 and 1.48 Å (117° apart) and 2 K at 2.68 and 3.20 Å"}, "shortest_distances_of_other_pairs_Å": {"K–B": 3.27, "K–K": 3.46}, "lowest_mixture_of_other_formulas": [{"formula": "K5B19O31", "space_group": "C2/c", "share_of_atoms": 0.679, "formation_energy_eV_per_atom": -2.596, "structure_is_from": "the Materials Project"}, {"formula": "K2B4O7", "space_group": "P-1", "share_of_atoms": 0.321, "formation_energy_eV_per_atom": -2.569, "structure_is_from": "the Materials Project"}], "energy_above_that_mixture_meV_per_atom": 5}, "measured": ["Measured on K2B6O10 (phase not stated): formation enthalpy -1107.4 kcal/mol (polycrystal, 298 K, solution calorimetry)."], "structure": {"cell": {"a": 9.624, "b": 8.777, "c": 9.083, "beta": 104.3}, "sites": [["K", "8f", 0.0796, 0.1622, 0.4426], ["B", "8f", 0.0762, 0.4584, 0.9358], ["B", "8f", 0.1738, 0.2426, 0.8178], ["B", "8f", 0.2078, 0.4981, 0.2394], ["O", "8f", 0.0811, 0.4857, 0.1013], ["O", "8f", 0.0867, 0.2981, 0.9052], ["O", "8f", 0.166, 0.4473, 0.3737], ["O", "8f", 0.1761, 0.0886, 0.7955], ["O", "8f", 0.2478, 0.1594, 0.247]], "relaxed_in": "r²SCAN", "before_relaxation": {"source": "a calculated one from the Materials Project", "space_group": "C2/c", "cell": {"a": 9.702, "b": 8.85, "c": 9.191, "beta": 104.15}, "sites": [["K", "8f", 0.0782, 0.162, 0.4413], ["B", "8f", 0.0763, 0.4582, 0.9358], ["B", "8f", 0.1737, 0.2423, 0.8179], ["B", "8f", 0.208, 0.4985, 0.2397], ["O", "8f", 0.0814, 0.4863, 0.1008], ["O", "8f", 0.087, 0.2978, 0.9054], ["O", "8f", 0.1659, 0.4476, 0.373], ["O", "8f", 0.1759, 0.0882, 0.795], ["O", "8f", 0.2476, 0.1595, 0.2466]]}}, "notes_on_the_results": {"notes": ["Through its 4 O, B1 shares an edge with 1 B, and corners with 4 B (B–O–B 119 to 134°). Through its 3 O, B2 shares corners with 3 B (B–O–B 117 to 126°). Through its 4 O, B3 shares corners with 5 B (B–O–B 117 to 134°). That count leaves out K.", "Another structure of this formula, one from the Materials Project in space group P2_1/c, lies 4 meV per atom below the crystal, which counts as a tie, and its volume is about 17% larger.", "The relaxed crystal is itself among the listed phases, one from the Materials Project, and the Materials Project or the COD lists a sample in its space group.", "No moments survive from a start with parallel spins.", "The band gap is direct, at Γ."]}, "run_times": {"relaxation_and_ground_state": ["The learned potential PET-MAD, first guess at the structure, which DFT may not use (36 atoms): 19 s on 4 vCPUs (Intel Xeon).", "r²SCAN single point, 2 runs (36 atoms): 17 s (30 k-points, spin-polarised) and 34 s (128 k-points) on 4 vCPUs.", "r²SCAN relaxation (36 atoms, 30 k-points, 5 steps): 37 s on 4 vCPUs (Intel Xeon Platinum 8488C).", "r²SCAN single point with band energies, 2 runs (36 atoms, 30 k-points): 6 s (bands at 5 k-points) and 26 s (bands at 78 k-points) on 16 vCPUs (AMD EPYC).", "Together these used 16 vCPU-minutes."]}}